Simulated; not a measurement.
{"formula": "CaNi2Si3", "space_group": "Cmcm", "property": "relaxed structure and formation energy", "method": {"name": "r²SCAN", "program": "dft", "known_error": "On alloys and other crystals with few anions or none in our tests, it missed measured formation enthalpies by 0.05 eV per atom and volumes by 1.5% on average. Its competing phases and elements may have used any of our builds. Put on one zero, their energies agreed within 0.13 meV per atom in nine of ten, but about one magnetic run in fifty ended in another state."}, "notes": ["A learned potential took the relaxation's first steps, and DFT finished it. No distortion of lower symmetry was looked for, except any that an order of spins or orbitals brings, so the crystal may be unstable against one.", "The hull is built from a list of measured and predicted phases of these elements, in the same method. Most of those were relaxed by a learned potential and then loosely by DFT, which in a few left the potential's cell as it was.", "In our tests the cohesive energies of 22 transition metals missed by 0.4 eV per atom on average, and a compound carries its elements' errors in proportion.", "The states at the Fermi level are averaged over about 0.1 eV.", "A label such as Si1 counts that element's sites, in the structure's order.", "The formation energy is relative to fcc Ca, ferromagnetic fcc Ni and diamond Si."], "values": {"formation_energy_eV_per_atom": -0.509, "energy_above_hull_meV_per_atom": 71, "cohesive_energy_eV_per_atom": 4.74, "band_gap_eV": 0.0, "states_at_fermi_level_per_eV_per_atom": 0.22, "unenhanced_sommerfeld_coefficient_mJ_per_K2_per_mol_of_atoms": 0.52, "density_g_per_cm3": 4.56, "volume_Å3_per_atom": 14.67, "magnetic_order": "none", "dimensions_of_bonding": 3, "is_polar": false, "nearest_neighbours_Å": {"Ni–Si": 2.3, "Ca–Si": 3.1}, "neighbours": {"Ca": "11 Si (2 at 3.10, 7 at 3.13 and 2 at 3.37 Å), 2 Ca at 3.37 Å and 8 Ni (4 at 3.39 and 4 at 3.42 Å)", "Ni": "6 Si (2 at 2.30, 2 at 2.33 and 2 at 2.41 Å), 2 Ni at 2.45 Å and 4 Ca (2 at 3.39 and 2 at 3.42 Å)", "Si1": "4 Ni at 2.33 Å, 4 Si (2 at 2.41 and 2 at 2.72 Å) and 3 Ca at 3.13 Å", "Si2": "4 Ni (2 at 2.30 and 2 at 2.41 Å), 3 Si (1 at 2.41 and 2 at 2.71 Å) and 4 Ca (1 at 3.10, 2 at 3.13 and 1 at 3.37 Å)"}, "lowest_mixture_of_other_formulas": [{"formula": "Ca2Ni3Si6", "space_group": "Cmmm", "share_of_atoms": 0.611, "formation_energy_eV_per_atom": -0.566, "structure_is_from": "our own calculations"}, {"formula": "CaNi2Si2", "space_group": "I4/mmm", "share_of_atoms": 0.278, "formation_energy_eV_per_atom": -0.653, "structure_is_from": "the Materials Project"}, {"formula": "NiSi", "space_group": "Pnma", "share_of_atoms": 0.111, "formation_energy_eV_per_atom": -0.475, "structure_is_from": "the Materials Project"}], "energy_above_that_mixture_meV_per_atom": 71}, "structure": {"cell": {"a": 9.717, "b": 7.402, "c": 4.894}, "sites": [["Ca", "4c", 0, 0.1568, 0.25], ["Ni", "8e", 0.3057, 0, 0], ["Si", "4c", 0, 0.5803, 0.25], ["Si", "8g", 0.1949, 0.7806, 0.25]], "relaxed_in": "r²SCAN", "before_relaxation": {"source": "a calculated one from the Alexandria database", "space_group": "Cmcm", "cell": {"a": 9.748, "b": 7.475, "c": 4.961}, "sites": [["Ca", "4c", 0, 0.1585, 0.25], ["Ni", "8e", 0.304, 0, 0], ["Si", "4c", 0, 0.5777, 0.25], ["Si", "8g", 0.1933, 0.7813, 0.25]]}}, "notes_on_the_results": {"notes": ["Another structure of this formula, one from Alexandria in space group C2/m, lies 16 meV per atom below the crystal. That structure has a formation energy of −0.526 eV per atom and 14.5 Å³ per atom, and is listed with 18 atoms in its primitive cell. On its own mesh of k-points, that structure's gap is zero in r²SCAN.", "No lower state came from starting with parallel spins.", "It has no gap, as the valence and conduction bands overlap, by at least 0.62 eV."]}, "run_times": {"relaxation_and_ground_state": ["The learned potential PET-OMat, first guess at the structure, which DFT may not use (12 atoms): 9 s on 4 vCPUs (AMD EPYC).", "r²SCAN single point, 5 runs (12 atoms): from 9 s (54 k-points, spin-polarised) to 18 s (192 k-points, spin-polarised, light settings) on 4 vCPUs, summing to 71 s.", "r²SCAN relaxation, 2 runs (12 atoms): 8 s (200 k-points, 5 steps) and 8 s (490 k-points, 4 steps) on 16 vCPUs.", "r²SCAN single point with band energies, 2 runs (12 atoms, 240 k-points): 12 s (bands at 222 k-points) and 26 s (bands at 696 k-points) on 16 vCPUs (Intel Xeon).", "r²SCAN single point with band energies, 2 runs (12 atoms, 240 k-points): 13 s (bands at 10 k-points) and 14 s (bands at 14 k-points) on 4 vCPUs.", "Together these used 22 vCPU-minutes."]}}